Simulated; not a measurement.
{"formula": "Mg2Hf2Pt3", "space_group": "R-3m", "property": "relaxed structure and formation energy", "method": {"name": "r²SCAN", "program": "dft", "known_error": "On alloys and other crystals with few anions or none in our tests, it missed measured formation enthalpies by 0.05 eV per atom and volumes by 1.5% on average. Its competing phases and elements may have used any of our builds. Put on one zero, their energies agreed within 0.13 meV per atom in nine of ten, but about one magnetic run in fifty ended in another state."}, "notes": ["A learned potential took the relaxation's first steps, and DFT finished it. No distortion of lower symmetry was looked for, except any that an order of spins or orbitals brings, so the crystal may be unstable against one.", "The values with spin–orbit coupling rest on a further run, with no atom moved. All the others leave it out.", "The hull is built from a list of measured and predicted phases of these elements, in the same method. Most of those were relaxed by a learned potential and then loosely by DFT, which in a few left the potential's cell as it was.", "In our tests the cohesive energies of 22 transition metals missed by 0.4 eV per atom on average, and a compound carries its elements' errors in proportion.", "The states at the Fermi level are averaged over about 0.1 eV.", "A label such as Pt1 counts that element's sites, in the structure's order.", "The formation energy is relative to hcp Mg, hcp Hf and fcc Pt.", "Our list of phases has no other structure of this formula, so none was compared."], "structure": {"cell": {"a": 4.598, "c": 21.698}, "sites": [["Mg", "6c", 0, 0, 0.1319], ["Hf", "6c", 0, 0, 0.3834], ["Pt", "3a", 0, 0, 0], ["Pt", "6c", 0, 0, 0.2573]], "relaxed_in": "r²SCAN", "before_relaxation": {"source": "a calculated one from the Alexandria database", "space_group": "R-3m", "cell": {"a": 4.632, "c": 21.69}, "sites": [["Mg", "6c", 0, 0, 0.1318], ["Hf", "6c", 0, 0, 0.3835], ["Pt", "3a", 0, 0, 0], ["Pt", "6c", 0, 0, 0.2575]]}}, "values": {"formation_energy_eV_per_atom": -0.961, "energy_above_hull_meV_per_atom": 54, "cohesive_energy_eV_per_atom": 5.7, "band_gap_eV": 0.0, "states_at_fermi_level_per_eV_per_atom": 0.32, "unenhanced_sommerfeld_coefficient_mJ_per_K2_per_mol_of_atoms": 0.76, "density_g_per_cm3": 12.42, "volume_Å3_per_atom": 18.92, "magnetic_order": "none", "formation_energy_with_spin_orbit_eV_per_atom": -0.952, "band_gap_with_spin_orbit_eV": 0.0, "states_at_fermi_level_with_spin_orbit_per_eV_per_atom": 0.31, "dimensions_of_bonding": 3, "is_polar": false, "nearest_neighbours_Å": {"Hf–Pt": 2.71, "Mg–Pt": 2.72}, "neighbours": {"Mg": "5 Pt (1 at 2.72, 1 at 2.86 and 3 at 2.92 Å), 3 Mg at 3.05 Å and 3 Hf at 3.19 Å", "Hf": "7 Pt (3 at 2.71, 1 at 2.73 and 3 at 2.87 Å), 3 Mg at 3.19 Å and 3 Hf at 3.43 Å", "Pt1": "2 Mg at 2.86 Å, 6 Hf at 2.87 Å and 6 Pt at 3.13 Å", "Pt2": "4 Hf (3 at 2.71 and 1 at 2.73 Å), 4 Mg (1 at 2.72 and 3 at 2.92 Å) and 3 Pt at 3.13 Å"}, "lowest_mixture_of_other_formulas": [{"formula": "HfPt", "space_group": "Cmcm", "share_of_atoms": 0.571, "formation_energy_eV_per_atom": -1.221, "structure_is_from": "the Materials Project"}, {"formula": "Mg2Pt", "space_group": "I4/mcm", "share_of_atoms": 0.429, "formation_energy_eV_per_atom": -0.739, "structure_is_from": "the Materials Project"}], "energy_above_that_mixture_meV_per_atom": 54}, "notes_on_the_results": {"notes": ["No lower state came from starting with parallel or opposed spins."]}, "run_times": {"relaxation_and_ground_state": ["The learned potential PET-MAD, first guess at the structure, which DFT may not use (7 atoms): 16 s on 4 vCPUs (AMD EPYC).", "r²SCAN single point, 7 runs: from 13 s (7 atoms, 256 k-points, light settings) to 39 s (7 atoms, 864 k-points) on 4 vCPUs (Intel Xeon), summing to 3.0 min.", "r²SCAN single point, 2 runs (14 atoms, 128 k-points, spin-polarised, light settings): 13 to 23 s each on 16 vCPUs (Intel Xeon).", "r²SCAN relaxation (7 atoms, 320 k-points, 6 steps): 48 s on 4 vCPUs (Intel Xeon).", "r²SCAN single point with band energies (7 atoms, 392 k-points, bands at 168 k-points): 34 s on 4 vCPUs (Intel Xeon).", "r²SCAN single point with density of states (7 atoms, 196 k-points, 1,568-point k-mesh for the density of states): 30 s on 4 vCPUs (Intel Xeon).", "r²SCAN+SOC single point with density of states (7 atoms, 196 k-points, 1,568-point k-mesh for the density of states): 45 s on 16 vCPUs (Intel Xeon).", "Together these used 42 vCPU-minutes."]}}